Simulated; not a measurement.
{"formula": "C21H14BrClN2", "space_group": "P-1", "property": "point defect", "of": {"defect": "C vacancy", "site": ["C", "2i", 0.4392, 0.2132, 0.1676]}, "method": {"name": "DD-RSH-CAM supercell at one k-point, with the atoms held where r²SCAN+rVV10 left them after a search in PBEsol, and corrected for its size", "program": "VASP 6.6.1, with our DFT code for the band gap and the permittivities, and pydefect 0.10.1 for the correction"}, "notes": ["VASP then ran DD-RSH-CAM on four of the defect's structures and on the perfect cell, with the atoms held. Those are the states that were stable in r²SCAN or might become so, and the hybrid hasn't tested any other charge. The valence-band top is the perfect cell's highest level, moved by r²SCAN's step from its k-point to the true top, and the gap of 5.4 eV is DD-RSH-CAM's by our DFT code. DD-RSH-CAM's share of exact exchange falls from 100% at short range to 31% at long range, which is the inverse of the crystal's electronic permittivity, and is half way between at 0.4 Å.", "Only the nearest neighbours are listed, so longer bonds may be left out.", "The remaining notes are on the crystal's structure and ground state.", "In a crystal of molecules, the gap in r²SCAN+rVV10 was typically 35 to 45% narrower than by G₀W₀ in our tests."], "caution": "Some of these results are doubtful; see the notes after them.", "values": {"host_band_gap_eV": 5.37, "stable_charges": [0], "further_charges_may_be_stable": true, "transition_levels": []}, "structure": {"cell": {"a": 5.809, "b": 8.802, "c": 16.182, "alpha": 85.43, "beta": 85.9, "gamma": 87.03}, "sites": [["C", "2i", 0.0049, 0.2645, 0.3325], ["C", "2i", 0.026, 0.6347, 0.2248], ["C", "2i", 0.0442, 0.0752, 0.851], ["C", "2i", 0.0648, 0.6368, 0.7327], ["C", "2i", 0.1664, 0.8447, 0.1353], ["C", "2i", 0.1757, 0.3395, 0.3689], ["C", "2i", 0.1865, 0.2877, 0.762], ["C", "2i", 0.19, 0.6022, 0.8778], ["C", "2i", 0.2029, 0.6991, 0.1734], ["C", "2i", 0.2205, 0.142, 0.8], ["C", "2i", 0.2253, 0.6608, 0.7952], ["C", "2i", 0.2276, 0.1691, 0.4968], ["C", "2i", 0.3092, 0.2844, 0.4392], ["C", "2i", 0.3352, 0.6365, 0.9375], ["C", "2i", 0.3536, 0.1161, 0.5635], ["C", "2i", 0.352, 0.7053, 0.4825], ["C", "2i", 0.413, 0.7529, 0.7735], ["C", "2i", 0.4392, 0.2132, 0.1676], ["C", "2i", 0.4362, 0.8213, 0.4272], ["C", "2i", 0.4813, 0.2709, 0.0858], ["C", "2i", 0.4795, 0.6538, 0.5493], ["H", "2i", 0.0509, 0.8496, 0.6519], ["H", "2i", 0.0446, 0.5322, 0.8965], ["H", "2i", 0.0719, 0.9614, 0.8807], ["H", "2i", 0.0626, 0.1214, 0.4896], ["H", "2i", 0.1906, 0.6555, 0.4728], ["H", "2i", 0.3028, 0.8957, 0.0947], ["H", "2i", 0.3031, 0.5937, 1.0017], ["H", "2i", 0.322, 0.3402, 0.7215], ["H", "2i", 0.2911, 0.0265, 0.6079], ["H", "2i", 0.2942, 0.1422, 0.1853], ["H", "2i", 0.3671, 0.636, 0.1644], ["H", "2i", 0.3851, 0.0808, 0.7896], ["H", "2i", 0.4154, 0.564, 0.5932], ["H", "2i", 0.4448, 0.7981, 0.7097], ["N", "2i", 0.0638, 0.4891, 0.2677], ["N", "2i", 0.2101, 0.4768, 0.3294], ["Br", "2i", 0.2896, 0.2184, 0.0029], ["Cl", "2i", 0.2735, 0.8916, 0.3454]], "relaxed_in": "r²SCAN+rVV10", "starting_structure": "a measured one from the Crystallography Open Database"}, "ground_state": {"method": "r²SCAN+rVV10", "program": "our DFT code", "energy_above_hull_meV_per_atom": 283, "magnetic_order": "none"}, "notes_on_the_results": {"notes": ["Charges from +2 to −2 were calculated, in a supercell of 156 atoms whose images lie 10.3 Å apart. There, at one mean-value k-point, away from Γ, VASP relaxed twelve defect structures with PBEsol, and then, with r²SCAN+rVV10, the best at each charge that the defect held. A relaxation stops, often at its first step in the second functional, once it is predicted to gain under 4 meV more in the first or 8 meV in the second, and that gain is counted. One that runs out of steps may have up to 50 meV left. The size correction (after Kumagai and Oba) uses a static permittivity of 2.6 to 4.2 by axis. Of three sites it is on the one that is lowest at a charge of 0, by 0.26 and 2.11 eV in PBEsol. Its other charges were started only there, and on another site its levels may differ. Of the 21 sites that C has, only three were calculated.", "A charge of +1 or −1 isn't counted, since its last carriers may belong to the host, and stay near the defect only in so small a cell. But it may be a real state of the defect.", "As the Fermi level rises through the gap, the defect's charge seems to go from +1 to 0, then −1. (+1/0) isn't settled, and came out 0.59 eV above the valence-band top and 4.78 eV below the conduction-band bottom. (0/−1) isn't settled, and came out 5.30 eV above the valence-band top and 0.07 eV below the conduction-band bottom.", "Counting from the valence-band top, the study from r²SCAN+rVV10's energies, in HSE06's gap of 4.0 eV, has no level in the gap.", "At a charge of 0, one H atom nearby moves 2.2 Å, into the empty site, and then has 1 C at 1.11 Å, while one other H atom moves 1.3 Å towards the site, and 3 atoms have between them formed 1 C–H bond of 1.11 Å and 1 C–C bond of 1.50 Å. At a charge of −1, with one unpaired electron, one H atom nearby moves 2.1 Å, into the empty site, and then has 1 C at 1.11 Å, while one other H atom moves 1.4 Å towards the site, and 3 atoms have between them formed 1 C–H bond of 1.11 Å and 1 C–C bond of 1.50 Å. At a charge of +1, with one unpaired electron and 65% of the atoms' spin on one N and three C, one H atom nearby moves 2.0 Å, into the empty site, and then has 1 C at 1.10 Å, while one other H atom moves 1.4 Å, and 3 atoms have between them formed 1 C–H bond of 1.10 Å and 1 C–C bond of 1.50 Å.", "At a charge of −2, DD-RSH-CAM leaves a force of 1.7 eV/Å, net of any in the perfect cell, on an atom of a localised state that misses being stable by 0.17 eV, so that state might gain up to some tenths of an eV by relaxing.", "The study in r²SCAN has these doubts, which the hybrid hasn't tested. A separate search, for the crystal's doping limits, found this defect lower, with a formation energy at the valence-band top of 3.54 eV at a charge of −1 and 6.88 eV at −2, though perhaps on another site. So a stable charge or a level may be missing or wrong here.", "The remaining notes are on the crystal's structure and ground state.", "Its volume ends 7% smaller than in the measured structure from which it began. The calculation leaves out thermal and zero-point expansion."], "on_the_method": {"known_error": "This sort of defect wasn't checked systematically, but donors' levels deeper than 0.1 eV were 0.4 eV from measured ones on average, and anion vacancies' 0.2 eV."}}, "run_times": {"this_property": ["Our DFT code, r²SCAN DFPT permittivity and Born charges with their ground state (78 atoms, 12 k-points, further k-points of its own for the field's response): 43 s on 16 vCPUs (Intel Xeon).", "Our DFT code, RPA@r²SCAN dielectric matrix at one q-point with its ground state (78 atoms, 2 k-points, 3,428 empty bands, 100 eV screening cutoff): 8.6 min on 16 vCPUs (Intel Xeon).", "Our DFT code, DD-RSH-CAM single point (78 atoms, 8 k-points): 3.6 min on 32 vCPUs (Intel Xeon).", "Our DFT code, DD-RSH-CAM's screened stand-in single point with band energies (78 atoms, 8 k-points, bands at 4 k-points): 3.6 min on 32 vCPUs (AMD EPYC).", "Our DFT code, r²SCAN single point, 2 runs (78 atoms): 12 s (12 k-points) and 40 s (56 k-points) on 16 vCPUs (Intel Xeon).", "Our DFT code, r²SCAN single point with band energies, 4 runs (78 atoms): from 16 s (24 k-points, bands at 4 k-points) to 74 s (12 k-points, bands at 59 k-points) on 16 vCPUs (Intel Xeon), summing to 2.6 min.", "Our DFT code, HSE06 single point with band energies (78 atoms, 8 k-points, bands at 4 k-points): 5.5 min on 32 vCPUs (Intel Xeon).", "Our DFT code, r²SCAN DFPT Γ-point phonons, permittivity and Born charges with their ground state (78 atoms, 12 k-points, further k-points of its own for the field's response): 4.8 min on 16 vCPUs (Intel Xeon).", "pydefect, finite-size charge corrections, 14 runs: 2 to 4 s each on 4 vCPUs, summing to 37 s.", "Its runs, timed or not, include those on the perfect crystal, and the semilocal search for the defect's structures."]}}